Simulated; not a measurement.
{"material": "amorphous Ta₃₁Hf₂₈Ti₂₁Ge₂₀ oxide", "nominal_atomic_percent": {"Ge": 6.34, "Hf": 8.87, "O": 68.3, "Ta": 9.83, "Ti": 6.66}, "how_its_cells_were_made": "The learned potential PET-MAD-S 1.6 cooled 6 melts of about 102 atoms (starting temperature 3900 to 4400 K) at 86 to 97 K/ps, with its pressure corrected to DFT's, to 45% of their starting temperature, and then to 300 K in a few ps. VASP, in r²SCAN+rVV10 without spin, then relaxed each glass's atoms and volume at 0 K. Springs kept the hot anions from pairing. So fast a quench leaves more disorder than a real glass has, and the composition may really crystallise or unmix.", "cell": "Number 5 of 6. One cell's values scatter about the glass's.", "atoms_in_the_cell": {"Ge": 7, "Hf": 9, "O": 71, "Ta": 10, "Ti": 7}, "structure": {"method": "A learned potential's quench, last relaxed in r²SCAN+rVV10 by our DFT code.", "cubic_cell_side_angstrom": 11.201, "positions_angstrom": {"Ge": [[1.33, 5.02, 5.07], [7.7, 10.85, 1.24], [7.34, 2.18, 8.27], [1.31, 0.76, 8.51], [3.82, 0.13, 10.2], [5.4, 6.12, 8.17], [6.8, 8.07, 2.54]], "Hf": [[2.07, 2.08, 5.86], [8.91, 1.75, 3.89], [6.69, 4.56, 2.89], [9.82, 7.78, 7.35], [3.71, 3.42, 3.16], [1.35, 8.88, 9.39], [4.64, 3.56, 10.48], [3.96, 6.89, 3.39], [9.66, 4.59, 9.11]], "O": [[1.38, 1.14, 1.02], [8.69, 9.04, 8.41], [0.96, 2.03, 9.7], [8.16, 7.69, 11.04], [7.76, 9.84, 4.88], [2.69, 4.27, 10.32], [7.9, 4.9, 10.3], [0.4, 1.37, 7.03], [0.73, 3.46, 5.37], [5.84, 9.65, 6.88], [9.21, 6.56, 5.82], [2.44, 3.4, 7.43], [0.57, 7.86, 7.73], [6.18, 4.41, 4.98], [4.32, 6.91, 7.08], [10.59, 8.34, 4.01], [4.45, 7.82, 1.56], [7.21, 1.24, 0.6], [2.42, 8.25, 2.9], [6.86, 5.87, 7.26], [3.47, 3.1, 1.16], [0.37, 10.44, 8.21], [10.91, 10.61, 2.92], [3.05, 9.23, 7.89], [2.72, 5.12, 3.99], [8.65, 3.47, 4.79], [3.84, 10.31, 5.21], [1.31, 9.25, 5.93], [2.25, 8.53, 11.18], [4.76, 5.16, 2.68], [4.94, 10.94, 8.97], [0.1, 5.9, 4.29], [3.94, 2.75, 5.21], [10.62, 2.23, 2.77], [1.32, 0.22, 4.84], [5.77, 6.8, 9.76], [4.52, 4.68, 8.74], [8.75, 10.43, 11.14], [8.51, 8.22, 2.98], [1.76, 5.79, 6.6], [3.59, 1.86, 10.25], [9.16, 4.25, 7.27], [5.63, 2.76, 3.28], [8.65, 2.6, 9.37], [7.84, 0.6, 7.68], [2.47, 10.64, 2.66], [6.83, 6.45, 1.68], [2.44, 6.83, 8.83], [9.54, 6.5, 8.82], [2.13, 2.18, 3.57], [0.77, 3.9, 1.12], [5.37, 0.88, 6.45], [9.69, 3.5, 0.04], [4.21, 10.64, 0.54], [2.15, 10.84, 9.83], [6.14, 4.02, 0.62], [5.69, 7.75, 3.85], [6.54, 9.57, 1.63], [6.8, 3.14, 6.91], [8.48, 0.05, 2.74], [0.45, 4.68, 9.03], [9.94, 9.53, 6.1], [9.85, 5.59, 2.18], [7.11, 1.23, 4.83], [7.9, 5.79, 4.02], [3.08, 7.74, 5.09], [6.24, 2.54, 9.67], [8.22, 3.31, 2.04], [9.88, 0.49, 5.03], [10.87, 8.67, 10.32], [2.78, 0.73, 7.42]], "Ta": [[0.92, 0.81, 2.82], [2.51, 7.67, 6.94], [7.74, 2.97, 0.02], [2.39, 9.62, 4.42], [9.67, 6.7, 3.8], [3.22, 9.19, 1.33], [1.8, 2.74, 0.08], [2.19, 4.88, 8.5], [7.0, 10.95, 6.19], [7.92, 4.89, 5.96]], "Ti": [[5.77, 2.54, 5.28], [0.03, 10.78, 6.27], [9.12, 8.95, 10.15], [9.46, 9.82, 4.04], [10.23, 3.88, 1.75], [7.04, 6.36, 10.99], [4.31, 10.64, 7.24]]}}, "density": {"method": "The volume that VASP's r²SCAN+rVV10 gave after the learned potential's quench.", "known_error": "It was 4% from the measured density (root mean square) in 45 oxide glasses and dense films.", "g_per_cm3": 6.38}, "thermal_conductivity": {"method": "Calculated by the harmonic theory of Allen and Feldman, in r²SCAN+rVV10 without spin, by our plane-wave PAW DFT code. That relaxed the cell's atoms again at its volume, to 0.003 eV/Å, and found its force constants by perturbation theory, at 500 eV and Γ. They were interpolated to 4×4×4 wavevectors, with the long-ranged forces of the Born charges. A mode's diffusivity sums its couplings to the others by the heat flux, and we gave that sum's delta function a Gaussian's standard deviation of 1.1 meV, which is four spacings of the lower half of the modes. The modes have Bose–Einstein statistics, and the structure is frozen at every temperature. Anharmonicity, the long free paths of sound waves, any electrons' heat and a film's interfaces are left out.", "known_error": "It usually reads low, and it failed its check on films. For about 55 bulk oxide glasses at room temperature, it gave a median 0.8 of the measured value, and 0.65 to 1.1 for eight in ten. About a quarter of those were measured as diffusivities, which we multiplied by our own heat capacities. For 19 oxide and nitride films the median was 0.8 too, but that range was 0.5 to 1.6, and it predicted the changes between one laboratory's films no better than assuming none. In–Zn and In–Ga–Zn oxides read 0.45 to 0.75, and no oxide of Hf or Zr could be checked. Other temperatures are nearly unchecked, and the cold values can be much lower still, as Si₃N₄'s was at 100 K.", "at_300_k_w_per_m_k": 0.685, "along_x_y_and_z_at_300_k_w_per_m_k": [0.672, 0.699, 0.683], "by_temperature_w_per_m_k": {"100 K": 0.343, "150 K": 0.465, "200 K": 0.558, "250 K": 0.63, "300 K": 0.685, "400 K": 0.758, "500 K": 0.801, "600 K": 0.828}}, "dielectric_response": {"method": "Perturbation theory in r²SCAN+rVV10 by our DFT code, on a shifted 2×2×2 mesh, with the ions' part from the harmonic modes at Γ. One soft mode can dominate that part in a cell.", "known_error": "These weren't themselves checked against measurements. In 356 oxide cells both constants were a median 2% above those of a method in VASP, whose static constant erred by about 25% against measured oxides. That one was 1.6 to 1.8 times too high for five of nine films with much La or Zr, and only 0.4 to 0.6 of the four highest measured constants, those of Nb₂O₅, SrTa₂O₆, LaLuO₃ and a bismuth borate.", "electronic_dielectric_constant": 4.05, "static_dielectric_constant": 14.8, "mean_born_charges_e": {"Ge": 3.87, "Hf": 5.05, "O": -2.31, "Ta": 5.81, "Ti": 4.77}}, "run_times": ["r²SCAN+rVV10 relaxation, perturbation theory with a field and Allen–Feldman sums in our DFT code (104 atoms): 703 s on 16 vCPUs (AMD EPYC)."]}